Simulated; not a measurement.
{"formula": "K2Am3O6", "space_group": "C2/m", "property": "relaxed structure and formation energy", "method": {"name": "r²SCAN", "program": "dft", "known_error": "On compounds of Pa to Cm in our tests, with or without rVV10, it missed over 50 measured formation enthalpies by 0.07 to 0.08 eV per atom and 147 volumes by 2.2% on average."}, "notes": ["DFT took every step of the relaxation. No distortion of lower symmetry was looked for, except any that an order of spins or orbitals brings, so the crystal may be unstable against one.", "The values with spin–orbit coupling rest on a further run, with no atom moved and the spins started along c. All the others leave it out. With Pa to Cm we haven't tested the coupling's effect on the formation energy against measurement, and it can differ much between functionals and between programs.", "The hull is built from a list of measured and predicted phases of these elements, in the same method. Most of those were relaxed by a learned potential and then loosely by DFT, which in a few left the potential's cell as it was.", "In our tests the cohesive energies of Th to Cm missed by up to 1 eV per atom.", "The density takes Am's mass number as 243.", "The states at the Fermi level are averaged over about 0.1 eV.", "A label such as Am1 counts that element's sites, in the structure's order.", "The formation energy is relative to bcc K, distorted double hcp Am (antiferromagnetic in r²SCAN, unlike the real metal) and O₂ molecules.", "Our list of phases has no other structure of this formula, so none was compared.", "Nearly all the compounds of Am from which the hull is built are copies of like elements' compounds, so a missing competing phase is likelier than usual.", "A partly filled 5f shell has several states in r²SCAN, and a calculation can end in one that is up to 0.1 eV per atom above the lowest, with another gap and another ranking of the magnetic orders. In our tests against measurement, r²SCAN bound trivalent americium too weakly, by about 0.8 eV for each Am atom, and tetravalent by 0.4. So it can make americium divalent where it really isn't.", "The moments on americium are the spins alone, without the orbital moment, which opposes the spin and is usually as large or larger. The real moments on americium, and their order, may be quite different, or they may vanish.", "Americium has no stable isotope, so this crystal is radioactive.", "r²SCAN can give a metal moments that are too large, or that the real one lacks, and can choose the wrong order."], "caution": "Some of these results are doubtful; see the notes after them.", "values": {"formation_energy_eV_per_atom": -2.719, "energy_above_hull_meV_per_atom": 28, "cohesive_energy_eV_per_atom": 5.05, "band_gap_eV": 0.0, "states_at_fermi_level_per_eV_per_atom": 0.36, "unenhanced_sommerfeld_coefficient_mJ_per_K2_per_mol_of_atoms": 0.85, "density_g_per_cm3": 7.31, "volume_Å3_per_atom": 18.66, "magnetic_order": "ferromagnetic", "kind_of_order_is_decided_in_this_method": false, "net_moment_μB_per_formula_unit": 17.0, "formation_energy_with_spin_orbit_eV_per_atom": -2.793, "band_gap_with_spin_orbit_eV": 0.0, "states_at_fermi_level_with_spin_orbit_per_eV_per_atom": 0.27, "dimensions_of_bonding": 3, "is_polar": false, "nearest_neighbours_Å": {"Am–O": 2.27, "K–O": 2.86}, "neighbours": {"K": "6 O (2 at 2.86, 2 at 2.87 and 2 at 2.88 Å) [KO₆ octahedron, angles 75 to 106°]", "Am1": "6 O (2 at 2.27 and 4 at 2.35 Å) [AmO₆ octahedron, angles 78 to 102°]", "Am2": "6 O (2 at 2.29, 2 at 2.34 and 2 at 2.35 Å) [AmO₆ octahedron, angles 79 to 103°]", "O1": "3 Am (1 at 2.27 and 2 at 2.34 Å) and 2 K at 2.88 Å", "O2": "3 Am (1 at 2.29 and 2 at 2.35 Å) and 2 K at 2.86 and 2.87 Å"}, "shortest_distances_of_other_pairs_Å": {"Am–Am": 3.53, "K–K": 3.55, "K–Am": 3.73}, "lowest_mixture_of_other_formulas": [{"formula": "KAmO2", "space_group": "R-3m", "share_of_atoms": 0.436, "formation_energy_eV_per_atom": -2.588, "structure_is_by_analogy": true}, {"formula": "Am7O12", "space_group": "R-3", "share_of_atoms": 0.345, "formation_energy_eV_per_atom": -3.207, "structure_is_by_analogy": true}, {"formula": "K2AmO3", "space_group": "C2/c", "share_of_atoms": 0.218, "formation_energy_eV_per_atom": -2.334, "structure_is_by_analogy": true}], "energy_above_that_mixture_meV_per_atom": 28}, "structure": {"cell": {"a": 6.169, "b": 10.687, "c": 6.554, "beta": 108.13}, "sites": [["K", "4g", 0, 0.1674, 0], ["Am", "2c", 0, 0, 0.5], ["Am", "4h", 0, 0.3348, 0.5], ["O", "4i", 0.2657, 0, 0.3269], ["O", "8j", 0.2194, 0.1712, 0.6737]], "relaxed_in": "r²SCAN", "before_relaxation": {"source": "a guess, made by putting other elements into another crystal's structure, with its cell estimated from like compounds, by learned potentials and a fit to DFT's volumes", "left_out_as_compressed": true, "compared_with": "the relaxed cell, which is over 3% larger"}}, "notes_on_the_results": {"notes": ["Through its 6 O, each Am shares edges with 6 Am. That count leaves out K.", "The relaxed crystal is itself among the listed phases, one built by analogy with a form of K₂Pu₃O₆.", "The magnetic order is undecided, since the lowest states are too close to rank with confidence.", "r²SCAN puts the filled 5f levels of americium too high and the empty ones too low, which can close a gap, and then makes its magnetic order unreliable. Such salts are usually insulators, so the real crystal may well have a gap."]}, "run_times": {"relaxation_and_ground_state": ["r²SCAN single point, 7 runs (11 atoms, spin-polarised): from 22 s (96 k-points, light settings) to 50 s (100 k-points, light settings) on 4 vCPUs, summing to 3.9 min.", "r²SCAN single point, 15 runs (spin-polarised): from 20 s (11 atoms, 128 k-points, light settings) to 81 s (11 atoms, 448 k-points) on 16 vCPUs, summing to 11 min.", "r²SCAN relaxation (11 atoms, 192 k-points, spin-polarised, 7 steps): 2.9 min on 16 vCPUs (Intel Xeon).", "r²SCAN single point with band energies, 2 runs (11 atoms, 8×8×8 k-mesh, spin-polarised): 68 s (bands at 35 k-points) and 80 s (bands at 306 k-points) on 16 vCPUs (Intel Xeon).", "r²SCAN single point with density of states (11 atoms, 100 k-points, 800-point k-mesh for the density of states, spin-polarised): 32 s on 16 vCPUs (Intel Xeon).", "r²SCAN+SOC single point with density of states (11 atoms, 100 k-points, 800-point k-mesh for the density of states): 4.5 min on 16 vCPUs (Intel Xeon).", "Together these used 5.8 vCPU-hours."]}}